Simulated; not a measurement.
{"what": "the Si 2p and O 1s XPS lines at a defect", "defect": "a dangling bond on Si, backed by three Si (a model of the Pb1 centre)", "place": "0.6 Å into the Si from interface 2, Si(001) under nitrided SiO₂", "stack": "nitrided SiO₂ on Si(001)", "series": ["XPS lines: the dangling bonds of one stack, in a stack of nitrided SiO₂ on Si(001)"], "model": "The clean cell has 262 atoms and is 12.2 × 12.2 Å in the plane. It repeats 18 Å of Si and 12 Å of amorphous SiO₂, with no vacuum. In the plane the Si has r²SCAN's lattice constant (a = 5.444 Å). The film is one small, fully bonded network of about 2.3 g/cm³, which stands in for the glass. It has six N atoms near interface 1 and three near interface 2, but its band edges and permittivity are taken as the pure oxide's. The channel's atoms with one, two and three bonds to O or N number 4, 4 and 2 at interface 1, and 4, 6 and 1 at interface 2. The cell is one of 48 networks that were annealed by switching bonds under a model of springs, with five H atoms on chosen sorts of site. The learned potential PET-MAD relaxed the lowest, and r²SCAN chose among eight for a low energy, a clean gap, a small field in the channel and a usual density. The cell was aged until 47 anneals and pushes with PET-MAD proposed nothing that r²SCAN put 0.01 eV lower. r²SCAN then relaxed its atoms and its period. A real interface has many local structures, and this is only one.", "method": "XPS binding energies by ΔSCF in VASP 6.6.1, with plane waves to 420 eV and PAW potentials, in the screened hybrid HSE06, the meta-GGA r²SCAN and the GGA PBEsol, each self-consistent. A binding energy is the total energy with one core electron taken from one atom, less the ground state's, with the atoms held. The valence electrons relax about the hole. The hole is spherical and has no spin, and the other core electrons are frozen, so there are no multiplets, spin–orbit splittings, satellites or widths. The structures were relaxed beforehand in our DFT code's HSE06. The runs have the one k-point (¼, ¼, ¼). The electron leaves the cell, and the hole's periodic images are removed by this study's own solution of Komsa and Pasquarello's model, with the layers' calculated optical permittivities. That leaves a lone hole at its nearest interface, with the thick layer on each side going on for ever, and with any layer of under 8.5 Å between them as it is. No layer has free carriers. The defect has the lowest form that a search found near its site, from starts that were built by rule or proposed by learned potentials. It's named as it was built, and its bonds show what it became. Only a few of the added and near atoms have a hole. Most near ones were picked for a bond to an added atom or for the largest change of their potential in our DFT code, so they aren't typical. Each charge has the spin that a search for lower electronic states found in our DFT code, and keeps it with the hole. Of the charges that stayed at the defect, those given are up to three that HSE06 has lowest as the Fermi level crosses the gap of Si, with the one at its top, and the neutral one of a bare O vacancy. None under −4 was tried, and those over +4 only for some impurities and added protons. The defect's own images are removed by that model too, with static permittivities, and its cell is lined up with the clean stack at the far atoms. The PAW files are H, N, O and Si_GW. VASP's warning from BRMIX comes once, as a charged cell's run starts from neutral atoms' densities, and is harmless there. Where mixing didn't settle, a run went on by direct minimisation, and any error from FEXCP is that first try's.", "known_errors": "Against measurements, this study's HSE06 values (r²SCAN's at metals) were off on average by 0.32 eV (28.4%) in 55 shifts of atoms at interfaces or defects (with the right sign in 50 of the 51 of 0.3 eV or more), 0.33 eV (12.1%) in 16 shifts between layers (with the right sign in 16 of the 16 of 0.3 eV or more) and 0.42 eV (42% of a typical shift of 1 eV) in 38 lines counted from another element's or from a metal's Fermi level. Our marks are 25% with nine right signs in ten for each of the first two groups, and 0.5 eV for the third. By those, the first misses. Without GeO₂'s values, whose miss led us to change Ge's PAW file, the first group was 0.29 eV (26.6%) off, and the first misses. 49 more measured values have no calculated one. A measured peak's assignment to a bonding is itself often inferred, and some were measured on another shell, as Ga's and Ge's 3d. Of the shifts in the first two groups, Si's 36 were 0.20 eV (10.8%) off; O's 12 were 0.50 eV (32.1%) off. As a test of the frozen core, HSE06's shifts between gas molecules were set against all-electron ΔSCF in PySCF: Si 2p was, on average over 5 shifts, 0.26 eV (12%) too large; O 1s was, on average over 15 shifts, 0.02 eV (1%) off. In r²SCAN, a cell of twice the area moved six shifts in three clean stacks by up to 0.04 eV (4% of a shift of 1 eV), and a 4 × 4 mesh of k-points by up to 0.01. A shift between two layers includes this model's interface dipole. Its error can only be judged from the band offsets, which have the functional's own error too. Over this study's defects the size checks average 0.02, 0.03 and 0.07 eV at charges 0, ±1 and ±2 (about 9, 3 and 6% of the initial-state changes), though far-reaching forms have none. At ±3 and ±4, where few have one, the correction for the defect's images averages 0.4 eV (25%). No higher charge has one, so those are the least sure. ", "notes": ["An unpaired electron splits the lines of the atoms that it lies on, and the values are of the mean.", "No value is given where it wasn't run, as r²SCAN's hole had drawn electrons into an empty level. That is so in HSE06 for Si5 in charge 0.", "No value is given where the hole pulls an empty level under the filled ones, and draws electrons into it, which sudden photoemission need not do. That is so in r²SCAN and PBEsol for Si5 in charge 0."], "conventions": "A shift is positive where the binding energy is higher, and counts from a layer's mean line in the clean stack: Si 2p from that of the Si and O 1s from that of the amorphous SiO₂. A mean line is that of the layer's regular inner atoms, with their mean initial state and the mean screening of up to three of them. A shift's initial-state part is that of the core's Kohn–Sham level in the ground state, and its final-state part is the rest, which comes from how the hole is screened. Each binding energy is calculated as a difference from the same line in a gas, and put on an absolute scale by the measured Si 2p at 107.3 eV in SiH₄ (as given in Ozaki, arXiv:1607.05544, 2016) and O 1s at 539.9 eV in H₂O (as given in Huang, J. Chem. Theory Comput., 20, 7990, 2024). A shift uses no measured value. The valence edge of Si is its bulk's, at the layer's middle in the clean stack, in each functional's own bands, and a crystal's includes spin–orbit coupling. Its distance from this cell's last filled level is our DFT code's, with r²SCAN's for PBEsol. A measurement from the Fermi level is higher by that level's height over the edge. An IAO charge is an atom's charge in our DFT code's intrinsic atomic orbitals, in HSE06, without the hole. Atoms keep their numbers in the clean stack. A depth counts from the plane that divides two layers, which an interface's own atoms can lie on either side of. Both interfaces are Si(001) under nitrided SiO₂. Added atoms follow the last. A change is an atom's binding energy with the defect, less its own in the clean stack. Places in Å count from the defect's centre, with z across the layers. A size check is what a cell of twice the area, relaxed again, would add to a line's initial-state part, going by the potential at that atom in our DFT code's HSE06. The values don't include it.", "mean_lines_of_the_clean_stack": [{"line": "Si 2p", "layer": "Si", "inner_atoms": 90, "of_which_a_hole_counts_in_the_mean": 1, "shift_eV": "the zero", "Si 2p binding energy from the valence edge of Si, eV": {"HSE06": 99.14, "r²SCAN": 99.28, "PBEsol": 99.6}, "standard_deviation_of_their_initial_state_shifts_in_PBEsol_eV": 0.07, "slope_of_the_layer's_initial_state_shifts_along_z_in_PBEsol_eV_per_nm": 0.01, "part of the line that is screening by the other layers, in the continuum model, eV": 0.02}, {"line": "Si 2p", "layer": "amorphous SiO₂", "inner_atoms": 15, "of_which_a_hole_counts_in_the_mean": 3, "shift_eV": {"HSE06": 4.03, "r²SCAN": 4.15, "PBEsol": 3.76}, "Si 2p binding energy from the valence edge of Si, eV": {"HSE06": 103.17, "r²SCAN": 103.43, "PBEsol": 103.36}, "standard_deviation_of_their_initial_state_shifts_in_PBEsol_eV": 0.15, "slope_of_the_layer's_initial_state_shifts_along_z_in_PBEsol_eV_per_nm": -0.05, "part of the line that is screening by the other layers, in the continuum model, eV": -0.24}, {"line": "O 1s", "layer": "amorphous SiO₂", "inner_atoms": 36, "of_which_a_hole_counts_in_the_mean": 3, "shift_eV": "the zero", "O 1s binding energy from the valence edge of Si, eV": {"HSE06": 532.2, "r²SCAN": 532.53, "PBEsol": 532.69}, "standard_deviation_of_their_initial_state_shifts_in_PBEsol_eV": 0.14, "slope_of_the_layer's_initial_state_shifts_along_z_in_PBEsol_eV_per_nm": -0.05, "part of the line that is screening by the other layers, in the continuum model, eV": -0.22}], "the_same_atoms_in_the_clean_stack": [{"atom": "Si5", "place": "0.6 Å into the Si from interface 2", "bonds_angstrom": {"H136": 1.485, "Si15": 2.332, "Si14": 2.336, "Si1": 2.357}, "iao_charge": 0.0, "Si 2p shift, eV": {"HSE06": 0.15, "r²SCAN": 0.18, "PBEsol": 0.11}, "parts_of_PBEsol's_shift_eV": {"initial_state": -0.27, "final_state": 0.38}}, {"atom": "O251", "place": "1.7 Å into the amorphous SiO₂ from interface 2", "bonds_angstrom": {"Si173": 1.634, "Si1": 1.637}, "bond_angles_degrees": [143], "iao_charge": -0.9, "O 1s shift, eV": {"HSE06": -0.51, "r²SCAN": -0.51, "PBEsol": -0.5}, "parts_of_PBEsol's_shift_eV": {"initial_state": 0.09, "final_state": -0.59}}], "with_the_defect": [{"charge": "0", "net_spin_moment_mu_B": 1, "hirshfeld_spins_in_dft's_HSE06": {"Si5": 0.61}, "Fermi levels at which our DFT code's HSE06 has it lowest of the charges that stayed at the defect, in eV over the valence edge of Si where that layer comes nearest, in a gap of 1.13 eV": [0.0, 0.88], "place": "0.6 Å into the Si from interface 2", "atoms_with_a_hole": [{"atom": "Si5", "which": "0.0 Å from the defect's centre", "place": "0.6 Å into the Si from interface 2", "bonds_angstrom": {"Si15": 2.314, "Si14": 2.317, "Si1": 2.349}, "bond_angles_degrees": [107, 110, 111], "iao_charge": -0.1, "size_check_eV": 0.0}, {"atom": "O251", "which": "3.2 Å from the defect's centre", "place": "1.7 Å into the amorphous SiO₂ from interface 2", "bonds_angstrom": {"Si173": 1.634, "Si1": 1.638}, "bond_angles_degrees": [142], "iao_charge": -0.9, "O 1s shift, eV": {"HSE06": -0.54, "r²SCAN": -0.55, "PBEsol": -0.55}, "parts_of_PBEsol's_shift_eV": {"initial_state": 0.08, "final_state": -0.63}, "change_eV": {"HSE06": -0.03, "r²SCAN": -0.04, "PBEsol": -0.05}, "parts_of_PBEsol's_change_eV": {"initial_state": -0.01, "final_state": -0.04}, "size_check_eV": 0.0}], "near_atoms_angstrom": {"Si5": [0.0, 0.0, 0.0], "Si15": [0.89, -1.71, 1.28], "Si14": [-0.22, 1.93, 1.27], "Si1": [-2.09, -0.74, -0.78], "O251": [-1.83, -1.19, -2.34], "O134": [-3.25, 0.38, -0.48], "O135": [-2.73, -1.99, 0.02], "Si22": [-2.14, 1.38, 2.51], "O232": [0.12, 2.51, -2.65], "Si24": [-0.9, -2.41, 2.62], "Si4": [1.81, -3.47, 0.04], "Si26": [2.77, -1.05, 2.58], "Si2": [-0.55, 3.9, 0.1], "Si25": [1.59, 2.54, 2.62], "Si11": [-3.91, 0.96, 0.94], "Si34": [-1.54, -0.49, 3.86], "Si13": [-2.57, -3.17, 1.13]}, "PBEsol's initial-state changes of the near atoms' lines, with no hole, eV": {"Si5 2p": 0.17, "Si15 2p": 0.05, "Si14 2p": 0.03, "Si1 2p": 0.01, "O251 1s": -0.01, "O134 1s": 0.0, "O135 1s": 0.0, "Si22 2p": 0.02, "O232 1s": 0.0, "Si24 2p": 0.04, "Si4 2p": 0.01, "Si26 2p": 0.0, "Si2 2p": 0.0, "Si25 2p": 0.0, "Si11 2p": -0.01, "Si34 2p": 0.0, "Si13 2p": -0.01}}, {"charge": "−1", "net_spin_moment_mu_B": 0, "Fermi levels at which our DFT code's HSE06 has it lowest of the charges that stayed at the defect, in eV over the valence edge of Si where that layer comes nearest, in a gap of 1.13 eV": [0.89, 1.13], "place": "0.3 Å into the Si from interface 2", "atoms_with_a_hole": [{"atom": "Si5", "which": "0.0 Å from the defect's centre", "place": "0.3 Å into the Si from interface 2", "bonds_angstrom": {"Si15": 2.344, "Si14": 2.355, "Si1": 2.37}, "bond_angles_degrees": [96, 99, 99], "iao_charge": -0.37, "Si 2p shift, eV": {"HSE06": -1.53, "r²SCAN": -1.48, "PBEsol": -1.33}, "parts_of_PBEsol's_shift_eV": {"initial_state": -1.45, "final_state": 0.12}, "change_eV": {"HSE06": -1.69, "r²SCAN": -1.66, "PBEsol": -1.44}, "parts_of_PBEsol's_change_eV": {"initial_state": -1.18, "final_state": -0.26}, "size_check_eV": 0.0}, {"atom": "O251", "which": "3.2 Å from the defect's centre", "place": "1.7 Å into the amorphous SiO₂ from interface 2", "bonds_angstrom": {"Si173": 1.616, "Si1": 1.662}, "bond_angles_degrees": [144], "iao_charge": -0.91, "O 1s shift, eV": {"HSE06": -1.34, "r²SCAN": -1.32, "PBEsol": -1.23}, "parts_of_PBEsol's_shift_eV": {"initial_state": -0.59, "final_state": -0.64}, "change_eV": {"HSE06": -0.83, "r²SCAN": -0.81, "PBEsol": -0.73}, "parts_of_PBEsol's_change_eV": {"initial_state": -0.68, "final_state": -0.05}, "size_check_eV": 0.0}], "near_atoms_angstrom": {"Si5": [0.0, 0.0, 0.0], "Si15": [0.55, -1.68, 1.54], "Si14": [-0.48, 1.73, 1.52], "Si1": [-2.2, -0.76, -0.42], "O251": [-2.1, -1.24, -2.01], "O232": [-0.16, 2.48, -2.32], "O134": [-3.44, 0.31, -0.12], "O135": [-2.88, -2.05, 0.35], "Si4": [1.5, -3.49, 0.4], "Si2": [-0.82, 3.78, 0.46], "O258": [3.56, 1.31, -1.01], "Si22": [-2.38, 1.32, 2.83], "Si26": [2.44, -1.13, 2.88], "Si24": [-1.14, -2.47, 2.96], "Si25": [1.27, 2.45, 2.92], "O188": [2.97, -2.88, 0.05], "O216": [-1.86, 3.7, -0.82]}, "PBEsol's initial-state changes of the near atoms' lines, with no hole, eV": {"Si5 2p": -1.18, "Si15 2p": -0.51, "Si14 2p": -0.54, "Si1 2p": -0.63, "O251 1s": -0.68, "O232 1s": -0.34, "O134 1s": -0.52, "O135 1s": -0.54, "Si4 2p": -0.4, "Si2 2p": -0.39, "O258 1s": -0.31, "Si22 2p": -0.45, "Si26 2p": -0.35, "Si24 2p": -0.44, "Si25 2p": -0.35, "O188 1s": -0.35, "O216 1s": -0.35}}], "agreement_of_the_functionals_on_the_changes": {"margin": 0.1, "all methods": {"on_each_atom's_sign": {"agree": 2, "disagree": 0, "too_close_to_tell": 1}, "on_each_pair's_order": {"agree": 3, "disagree": 0}}, "r²SCAN against HSE06": {"on_each_atom's_sign": {"agree": 2, "disagree": 0, "too_close_to_tell": 1}, "on_each_pair's_order": {"agree": 3, "disagree": 0}, "mean_difference": 0.0133, "mean_absolute_difference_as_percent_of_the_mean_size": 2.4, "mean_absolute_difference_in_changes_between_atoms_as_percent_of_their_mean_size": 2.4}, "PBEsol against HSE06": {"on_each_atom's_sign": {"agree": 2, "disagree": 0, "too_close_to_tell": 1}, "on_each_pair's_order": {"agree": 3, "disagree": 0}, "mean_difference": 0.11, "mean_absolute_difference_as_percent_of_the_mean_size": 14.5, "mean_absolute_difference_in_changes_between_atoms_as_percent_of_their_mean_size": 16.3}}, "median minutes for one hole on 32 CPUs, with each functional starting from the last one's orbitals": {"PBEsol": 4.5, "r²SCAN": 5.6, "HSE06": 23.0}, "run_times": ["single points of the ground state in VASP, in PBEsol, then r²SCAN, then HSE06, 3 runs (261 to 262 atoms): 2,719 to 5,882 s each on 32 vCPUs (AMD EPYC).", "single points with a core hole in VASP, in PBEsol, then r²SCAN, then HSE06, 12 runs (261 to 262 atoms): 1,472 to 2,740 s each on 32 vCPUs (AMD EPYC, Intel Xeon).", "single points with a core hole in VASP, in PBEsol, then r²SCAN (261 atoms): 836 s on 32 vCPUs (AMD EPYC)."]}